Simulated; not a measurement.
{"formula": "Mg2Si", "space_group": "Fm-3m", "property": "sound speeds, the Debye temperature, and rough estimates of the thermal conductivity", "method": {"name": "Christoffel's equation for sound, starting from the crystal as relaxed in vdW-DF-cx", "program": "VASP 6.6.1", "run_in": "vdW-DF-cx", "by_quantity": ["Debye temperature, longitudinal speed of sound, transverse speed of sound: vdW-DF-cx, from the elastic constants"], "in_general": "The elastic constants, from strained cells in the ground state's own method, give the speeds and the Debye temperature. Cahill's model gives the conductivity of a glass, and Slack's formula a rough one for the crystal, with no scattering calculated and the anharmonicity guessed from Poisson's ratio. In our test on 51 measured crystals, with r²SCAN's elastic constants, Slack's was typically off by a factor of 2.6, either way. The ground state's own program gives the stresses. Our own scripts fit the elastic constants to them, and apply the published formulas."}, "values": {"longitudinal_sound_speed_of_a_polycrystal_in_km/s": 7.63, "shear_sound_speed_of_a_polycrystal_in_km/s": 4.82, "Debye_mean_of_the_sound_speeds_in_km/s": 5.3, "highest_sound_speed_in_any_direction_in_km/s": 7.66, "lowest_sound_speed_in_any_direction_in_km/s": 4.79, "acoustic_impedance_of_a_polycrystal_in_MRayl": 15.2, "Debye_temperature_from_the_elastic_constants_in_K": 569, "least_lattice_thermal_conductivity_at_300_K_by_Cahill's_model_in_W/(m_K)": 1.03, "lattice_thermal_conductivity_at_300_K_by_Slack's_formula_in_W/(m_K)": 50.7}, "structure": {"cell": {"a": 6.351}, "sites": [["Mg", "8c", 0.25, 0.25, 0.25], ["Si", "4a", 0, 0, 0]], "relaxed_in": "vdW-DF-cx", "starting_structure": "a measured one from the Crystallography Open Database"}, "notes_on_the_results": {"notes": ["Sound, from the elastic constants by VASP's vdW-DF-cx: in a polycrystal 7.63 km/s lengthwise and 4.82 in shear, from a bulk modulus of 54.2 GPa, a shear modulus of 46.1 GPa and a density of 1.99 g/cm³. Its acoustic impedance is 15.2 MRayl.", "The three waves' speeds in km/s are 7.66, 4.79 and 4.79 along a. Over all directions they range from 4.79 to 7.66.", "Debye temperature: 569 K, from a mean speed of 5.30 km/s, which is over the single crystal's directions and weights the slowest waves most.", "Cahill's model gives 1.03 W/(m K) at 300 K for the conductivity that its lattice would have as a glass, which is roughly the least that it could have.", "Slack's formula gives 51 W/(m K) at 300 K, for 3 atoms in the primitive cell and a Grüneisen parameter of 1.17, which is only guessed from Poisson's ratio, 0.17. No scattering of phonons was calculated."]}, "run_times": {"this_calculation": ["The learned potential PET-OMat, finite-difference Hessian to precondition DFT's relaxation, 2 runs (3 atoms): 11 s each on 4 vCPUs (AMD EPYC).", "VASP, vdW-DF-cx relaxation in a fixed cell for the elastic constants, 2 runs (3 atoms, 17×17×17 k-mesh, 2 steps): 2.7 to 3.2 min each on 16 vCPUs (Intel Xeon).", "Together these used 95 vCPU-minutes."]}}